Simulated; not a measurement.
{"formula": "CaLaGaAl", "space_group": "F-43m", "property": "optical response and colour of a metal", "method": {"name": "r²SCAN", "program": "dft", "known_error": "In our tests on 21 metals, its reflectance near 633 nm missed the measured one by 4 percentage points in the median, but by 19 to 28 in copper, TiN and AuAl₂, and in an earlier test by 38 in VN."}, "notes": ["The spectrum is that of independent particles, without local fields or spin–orbit coupling. The free electrons' damping isn't calculated, but taken as 0.1 eV. The transitions between bands are smeared by 0.1 eV, and their lifetimes, which would smooth peaks and dips, are left out.", "A reflectance is a flat surface's at normal incidence, and the colour is that of its mirror reflection in daylight. They and ε are means over polarisations. The film is free-standing and has that mean ε, and the sunlight is AM1.5G. The sphere is far smaller than the wavelength, and a value for a range is a mean over photon energy.", "r²SCAN misplaces the f levels of La, so the transitions from or to them are unreliable.", "The lowest plasmon is taken as the first energy at which ε₁ rises through zero with an ε₂ under 2, or under 5 if that zero is sharp. The strongest peak of energy loss can lie far higher. Over 8 eV ε₁ often grazes zero, so the plasmon can be many eV wide, and another zero could have counted. Its energy hasn't been tested against measurement."], "structure": {"cell": {"a": 7.488}, "sites": [["Ca", "4a", 0, 0, 0], ["La", "4b", 0.5, 0.5, 0.5], ["Ga", "4c", 0.25, 0.25, 0.25], ["Al", "4d", 0.75, 0.75, 0.75]], "relaxed_in": "r²SCAN", "starting_structure": "a calculated one from the Alexandria database"}, "values": {"unscreened_plasma_energy_of_free_electrons_eV": 4.58, "lowest_plasmon_eV": 12.28, "interband_onset_eV": null, "reflectance_percent": {"450 nm": 71, "550 nm": 67, "633 nm": 61, "650 nm": 60}, "permittivity_at_633_nm": {"ε1": 1.1, "ε2": 33}, "interband_ε2": {"0.5 eV": 8.0, "0.75 eV": 14, "1 eV": 17, "1.25 eV": 19, "1.5 eV": 26, "2 eV": 33, "3 eV": 7.6, "5 eV": 5.1}, "colour_CIELAB": {"L*": 85, "a*": -3, "b*": -3, "C*": 4}, "sunlight_absorbed_by_an_opaque_piece_percent": 39, "daylight_through_a_10_nm_film_percent": 14, "absorption_of_a_small_sphere_in_water_um2_per_um3": {"400 to 700 nm": 13, "700 to 1350 nm": 5.3}, "mean_interband_ε2_from_800_to_2500_nm": 17}, "ground_state": {"method": "r²SCAN", "program": "dft", "energy_above_hull_meV_per_atom": 119, "magnetic_order": "none"}, "notes_on_the_results": {"notes": ["The mean ε₁ first rises through zero at 1.00 eV, but with an ε₂ of 19 that is too damped to count as a plasmon. The lowest zero that is sharp, or has little loss, is the plasmon at 12.28 eV.", "Up to 8 eV, the mean ε₂ of the transitions between bands has local peaks of 33 at 2.0 eV, 6.5 at 3.9 eV and 6.1 at 6.0 eV. It is already over 1 at 0.3 eV, the lowest energy that is looked at, so no onset is given. A clear window, in which it stays under 1 just above the plasmon, is looked for only where the plasmon lies under 5 eV.", "Between 0.5 and 5 eV, a small sphere of it in water absorbs with its most prominent peak at 4.72 eV, where its cross-section for each volume is 119 μm² per μm³ and ε is −2.5 + 4.0i. The sphere's plasmon needs ε₁ near −3.5 and a small ε₂."]}, "run_times": {"this_property": ["r²SCAN single point with independent-particle optics (4 atoms, 8×8×8 k-mesh, 67 bands, k·p interpolation between the k-points): 19 s on 4 vCPUs (Intel Xeon)."]}}